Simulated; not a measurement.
{"formula": "SrPbCr2O8", "space_group": "P-3m1", "property": "effective masses", "method": {"name": "r²SCAN without spin–orbit coupling or phonons, as the bare bands' conductivity masses, averaged over each edge's carriers at 300 K", "program": "The DFT code and BoltzTraP2 26.3.1", "known_error": "In our tests against HSE06 with spin–orbit coupling, r²SCAN's mean masses were 8% off for the electrons of 12 semiconductors and 13% off for the holes of nine, which were mostly too light."}, "notes": ["A carrier's mass is the harmonic mean over directions.", "The distance to the next band is the least at one k-point, among the states within 0.1 eV of the edge.", "Spin–orbit coupling on its heavy atoms can change the masses markedly.", "The remaining notes are on the crystal's structure and ground state.", "In a chromate or an alkali metal's vanadate, the gap in r²SCAN can be too wide, as four were by 15 to 23% in our tests."], "structure": {"cell": {"a": 5.642, "c": 7.588}, "sites": [["Sr", "1a", 0, 0, 0], ["Pb", "1b", 0, 0, 0.5], ["Cr", "2d", "1/3", "2/3", 0.1903], ["O", "2d", "1/3", "2/3", 0.9784], ["O", "6i", 0.1731, 0.8269, 0.2598]], "relaxed_in": "r²SCAN", "starting_structure": "a calculated one from the Alexandria database"}, "values": {"electron_mass_mₑ": 2.4, "electron_masses_by_direction_mₑ": {"in the ab plane": 2.5, "along c": 2.2}, "electron_density_of_states_mass_mₑ": 4.5, "effective_density_of_conduction_states_at_300_K_per_cm3": 2.4e+20, "conduction_bottom_at": "L", "distance_to_the_next_conduction_band_eV": 0.09, "hole_mass_mₑ": 2.6, "hole_masses_by_direction_mₑ": {"in the ab plane": 2.0, "along c": 6.1}, "hole_density_of_states_mass_mₑ": 4.1, "effective_density_of_valence_states_at_300_K_per_cm3": 2.1e+20, "valence_top_at": "K", "distance_to_the_next_valence_band_eV": 0.58}, "ground_state": {"method": "r²SCAN", "program": "dft", "energy_above_hull_meV_per_atom": 74, "magnetic_order": "none"}, "run_times": {"this_property": ["r²SCAN single point with band energies, 2 runs (12 atoms, 48 k-points): 15 s (bands at 38 k-points) and 20 s (bands at 83 k-points) on 4 vCPUs (Intel Xeon).", "r²SCAN single point with band energies, 3 runs (12 atoms, 48 k-points): from 10 s (bands at 208 k-points) to 14 s (bands at 320 k-points) on 16 vCPUs (Intel Xeon), summing to 34 s.", "BoltzTraP2, band interpolation and Boltzmann transport (12 atoms, 7 bands, 289 irreducible k-points): 6 s on 4 vCPUs (AMD EPYC).", "Together these used 12 vCPU-minutes."]}}